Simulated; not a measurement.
{"material": "amorphous SiO₂/largely crystalline HfO₂ with an oxide layer of 75% Lu and 25% Rb", "family": "dipole layers between amorphous silica and largely crystalline hafnia", "design": {"dopant": "Rb", "codopant": "Lu", "share": 75}, "added_cations_1e14_per_cm2": {"Lu": 5.44, "Rb": 1.81}, "method": "Learned potentials made this structure. NEP89 quenched the two films, and PET-MAD relaxed them, and then, with every mass set to 25 u, melted the middle of the stack at 5000 K, held it at 3200 K for 4.5 ps, cooled it to 1400 K in 9 ps and then to 100 K, and relaxed it. r²SCAN at 500 eV (PAW, Γ point, dipole correction) then relaxed it for up to 12 steps, towards 0.12 eV/Å. Atoms tagged 0 stayed where the potentials put them, and those tagged 2 moved as one body. The undoped stacks' and crystalline oxides' values were calculated beforehand in the DFT code, with the same PAW files. A threshold shift is the vacuum step of a blank, which is the same stack with a layer of HfO₂, less this stack's.", "check_against_measurements": "This method missed its check: for six elements, differences between mean shifts were 0.32 V off, where 0.25 was allowed and predicting no change gives 0.44. That supports a large change's direction, and not its size. The other quantities are unchecked. No measured shift was compared for Lu. No measured shift was compared for Rb.", "limits": "There is no silicon channel, gate metal or fixed charge, and the layer was put at the interface by hand. The potentials have no explicit long-range electrostatics. PET-MAD's energies favour large dipoles more than r²SCAN's do, so it probably exaggerates differences between layers. The slab's free faces can set its gap. The melt's height is fixed by an assumed volume for each oxide, which the added thickness mostly repeats.", "note": "This is one small glass. Its step scatters from glass to glass by 0.6 to 1.2 V, depending on the layer, so only the mean of many is a prediction. A state's shares are as the DFT code divides it among the atoms, and another division would give other shares.", "zero_of_the_shifts": "The blank only adds HfO₂ to HfO₂, which should shift nothing, yet its vacuum step lies 0.26 ± 0.05 V from that of the stack with no layer, for an unknown cause. So the zero of these shifts is unsure by about that much, and those from the blank were mostly more negative than the measured ones.", "threshold_shift_of_all_cells_V": {"mean": -0.663, "standard_error": 0.092, "cells": 127, "mean_from_the_stack_with_no_layer": -0.401}, "r2SCAN": {"vacuum_step_hafnia_less_silica_eV": 0.241, "slab_gap_eV": 3.735, "highest_filled_state_shares": {"O": 0.85, "Si": 0.0, "Hf": 0.01, "Lu": 0.13, "Rb": 0.0}, "lowest_empty_state_shares": {"O": 0.67, "Si": 0.3, "Hf": 0.0, "Lu": 0.01, "Rb": 0.03}, "threshold_shift_V": -1.825, "largest_force_left_eV_per_angstrom": 0.113, "dopants": {"Lu": {"effective_coordination_number": 5.19, "oxygen_bond_angstrom": 2.185, "share_of_its_oxygens_on_Si": 0.57, "share_of_its_oxygens_on_Hf": 0.48}, "Rb": {"effective_coordination_number": 8.18, "oxygen_bond_angstrom": 2.997, "share_of_its_oxygens_on_Si": 0.79, "share_of_its_oxygens_on_Hf": 0.26}}, "Si_O_Si_bridges": 43, "oxygens_on_one_Si": 11, "O_O_bonds": 0}, "structure_from_the_learned_potentials": {"cell_angstrom": [10.5, 10.5, 29.0], "elements": "O O Si O O O O Si O O O Si O O O Si O Si Si O O O O O O O Si O Si Si O O O Si O O Si O Si O Si O O O O Si O O Si O Si O O O O Si O O Si O O Si Si O O Si Si O Si Si O O O Hf O Hf O Hf Hf Hf Hf Hf O O O O O Hf O O O O O O O Hf O Hf O Hf O Hf O O Hf O Hf O Hf O O O Hf O O O O Hf O O O O O Hf O Hf Hf O O O Hf O Hf O O O O Hf O Hf O O O O O O O O Lu Lu O Lu Lu O O Lu Lu O O O Rb Rb", "tags": "011101100111100111110100110110010101000001100110000011000111101100001101111222121222221211121211222122211122121111222122121211211211111122222121111111111111111111", "positions_angstrom": [[8.967, 6.445, 8.438], [7.896, 5.447, 12.586], [1.443, 4.029, 12.736], [4.667, 6.418, 10.273], [9.405, 0.626, 8.325], [7.912, 2.0, 13.712], [9.18, 4.961, 10.494], [9.169, 3.607, 6.57], [5.308, 5.463, 5.611], [7.489, 10.299, 12.852], [9.308, 7.699, 12.745], [6.834, 2.28, 14.892], [3.034, 7.583, 11.82], [7.286, 8.563, 8.202], [1.901, 3.538, 7.852], [1.615, 1.788, 11.037], [1.943, 9.805, 12.499], [2.027, 4.297, 9.231], [9.676, 0.056, 9.845], [2.79, 9.472, 9.924], [4.008, 9.13, 7.691], [3.656, 4.529, 9.236], [6.119, 5.39, 8.043], [0.86, 5.498, 9.112], [4.532, 9.894, 11.732], [6.055, 1.516, 11.444], [3.455, 10.267, 8.687], [8.253, 2.901, 11.583], [2.998, 9.156, 11.519], [6.698, 5.622, 6.492], [3.082, 10.198, 5.529], [0.604, 0.661, 10.418], [2.336, 0.606, 7.863], [7.929, 7.154, 12.154], [7.866, 4.524, 6.144], [2.015, 4.059, 14.264], [9.377, 0.523, 6.698], [7.292, 7.122, 6.136], [1.704, 3.716, 6.249], [3.676, 7.601, 5.396], [1.979, 0.696, 6.268], [4.603, 5.712, 12.906], [6.676, 7.629, 13.07], [3.804, 6.419, 7.576], [4.608, 0.813, 9.209], [2.08, 2.889, 15.427], [2.337, 1.35, 15.023], [8.884, 2.026, 6.245], [8.414, 7.812, 9.113], [9.402, 3.874, 8.155], [4.685, 5.792, 8.767], [0.396, 0.261, 6.12], [1.408, 3.15, 10.171], [3.362, 3.07, 16.404], [2.661, 4.949, 5.686], [9.754, 5.168, 9.06], [0.123, 4.007, 5.887], [10.35, 4.475, 12.737], [7.675, 1.32, 12.133], [2.374, 5.023, 11.761], [7.732, 7.361, 10.541], [7.172, 8.71, 6.568], [8.927, 4.305, 11.938], [3.23, 1.543, 11.137], [8.358, 9.813, 6.199], [4.127, 9.036, 6.075], [3.829, 6.07, 5.993], [2.122, 2.226, 5.692], [3.695, 6.122, 11.674], [4.682, 0.85, 10.923], [5.762, 9.239, 5.902], [9.566, 8.927, 9.545], [0.265, 7.215, 19.521], [7.244, 3.4, 18.153], [3.969, 1.843, 19.742], [3.869, 9.653, 22.07], [0.367, 5.772, 23.55], [2.116, 1.816, 23.173], [3.872, 8.602, 18.231], [7.364, 4.409, 22.08], [5.586, 6.06, 19.438], [2.117, 7.068, 23.178], [9.107, 5.819, 21.598], [7.369, 8.217, 23.604], [9.105, 0.568, 21.586], [0.367, 8.214, 23.6], [3.875, 9.82, 19.934], [0.366, 4.406, 22.075], [6.068, 3.65, 14.712], [1.851, 2.376, 18.679], [7.338, 9.91, 19.913], [5.62, 8.538, 21.789], [3.828, 4.69, 19.97], [2.116, 5.818, 21.594], [0.328, 4.68, 19.96], [0.289, 8.555, 17.719], [7.364, 2.964, 23.602], [7.366, 9.655, 22.07], [9.113, 3.292, 21.786], [9.033, 6.094, 19.388], [9.116, 8.538, 21.786], [0.366, 9.654, 22.071], [7.361, 0.522, 23.544], [9.034, 4.639, 17.914], [7.222, 7.781, 17.036], [7.209, 6.313, 15.836], [9.112, 1.818, 23.172], [5.615, 3.292, 21.788], [2.255, 0.629, 19.491], [5.618, 5.821, 21.596], [5.31, 7.312, 17.644], [9.401, 10.133, 17.624], [0.404, 3.677, 18.211], [10.239, 0.276, 14.586], [3.868, 0.519, 23.543], [2.118, 3.289, 21.783], [0.367, 2.962, 23.595], [8.99, 0.492, 19.45], [5.614, 0.569, 21.584], [3.867, 8.213, 23.6], [7.362, 4.641, 19.922], [2.117, 8.539, 21.786], [7.363, 1.887, 19.452], [5.618, 7.068, 23.182], [3.876, 7.203, 19.751], [3.808, 3.403, 18.389], [5.615, 1.815, 23.173], [5.803, 1.022, 14.894], [2.102, 4.858, 17.982], [0.359, 0.521, 23.542], [5.658, 0.697, 19.379], [0.406, 10.125, 19.837], [2.071, 6.198, 19.482], [0.494, 8.509, 15.759], [7.305, 7.122, 19.208], [9.661, 2.092, 18.387], [7.364, 5.772, 23.56], [9.116, 7.069, 23.182], [3.864, 2.961, 23.602], [3.867, 4.405, 22.077], [2.114, 0.566, 21.59], [3.906, 9.525, 15.074], [3.867, 5.771, 23.552], [2.14, 7.611, 17.904], [2.482, 10.222, 17.693], [5.454, 2.138, 17.794], [1.29, 2.414, 12.487], [9.192, 7.344, 17.566], [9.638, 1.34, 16.245], [8.925, 9.268, 14.106], [0.602, 3.024, 16.176], [1.774, 9.85, 14.582], [6.236, 5.58, 14.128], [8.516, 0.624, 10.794], [5.578, 4.596, 18.043], [4.2, 0.832, 16.261], [5.758, 9.502, 13.948], [7.766, 2.389, 16.285], [7.316, 9.096, 15.507], [5.301, 10.033, 17.751], [10.075, 5.839, 15.244], [6.967, 2.554, 8.984]]}, "structure_after_r2SCAN": {"cell_angstrom": [10.5, 10.5, 29.0], "elements": "O O Si O O O O Si O O O Si O O O Si O Si Si O O O O O O O Si O Si Si O O O Si O O Si O Si O Si O O O O Si O O Si O Si O O O O Si O O Si O O Si Si O O Si Si O Si Si O O O Hf O Hf O Hf Hf Hf Hf Hf O O O O O Hf O O O O O O O Hf O Hf O Hf O Hf O O Hf O Hf O Hf O O O Hf O O O O Hf O O O O O Hf O Hf Hf O O O Hf O Hf O O O O Hf O Hf O O O O O O O O Lu Lu O Lu Lu O O Lu Lu O O O Rb Rb", "tags": "011101100111100111110100110110010101000001100110000011000111101100001101111222121222221211121211222122211122121111222122121211211211111122222121111111111111111111", "positions_angstrom": [[8.967, 6.445, 8.438], [7.8, 5.509, 12.536], [1.344, 4.097, 12.602], [4.613, 6.459, 10.245], [9.405, 0.626, 8.325], [7.968, 1.981, 13.718], [9.104, 4.955, 10.458], [9.169, 3.607, 6.57], [5.308, 5.463, 5.611], [7.47, 10.318, 12.786], [9.203, 7.747, 12.739], [6.74, 2.398, 14.712], [2.898, 7.61, 11.738], [7.286, 8.563, 8.202], [1.901, 3.538, 7.852], [1.579, 1.783, 11.018], [1.898, 9.864, 12.473], [2.029, 4.295, 9.246], [9.662, 0.06, 9.841], [2.753, 9.489, 9.903], [4.008, 9.13, 7.691], [3.67, 4.514, 9.216], [6.119, 5.39, 8.043], [0.86, 5.498, 9.112], [4.477, 9.904, 11.709], [6.018, 1.53, 11.444], [3.455, 10.267, 8.687], [8.14, 2.946, 11.59], [2.935, 9.192, 11.497], [6.698, 5.622, 6.492], [3.082, 10.198, 5.529], [0.59, 0.636, 10.411], [2.336, 0.606, 7.863], [7.839, 7.204, 12.122], [7.866, 4.524, 6.144], [1.97, 4.217, 14.088], [9.377, 0.523, 6.698], [7.292, 7.122, 6.136], [1.704, 3.716, 6.249], [3.676, 7.601, 5.396], [1.979, 0.696, 6.268], [4.386, 5.746, 12.864], [6.531, 7.671, 12.952], [3.804, 6.419, 7.576], [4.608, 0.813, 9.209], [1.988, 3.031, 15.231], [2.315, 1.514, 14.798], [8.884, 2.026, 6.245], [8.414, 7.812, 9.113], [9.402, 3.874, 8.155], [4.685, 5.792, 8.767], [0.396, 0.261, 6.12], [1.372, 3.101, 10.098], [3.233, 3.239, 16.236], [2.661, 4.949, 5.686], [9.754, 5.168, 9.06], [0.123, 4.007, 5.887], [10.256, 4.534, 12.673], [7.661, 1.329, 12.108], [2.267, 5.045, 11.545], [7.684, 7.376, 10.506], [7.172, 8.71, 6.568], [8.816, 4.354, 11.908], [3.2, 1.568, 11.133], [8.358, 9.813, 6.199], [4.127, 9.036, 6.075], [3.829, 6.07, 5.993], [2.122, 2.226, 5.692], [3.587, 6.16, 11.597], [4.65, 0.869, 10.919], [5.762, 9.239, 5.902], [9.553, 8.93, 9.556], [0.069, 7.446, 19.32], [7.079, 3.615, 17.964], [3.805, 2.053, 19.53], [3.692, 9.887, 21.83], [0.19, 6.005, 23.31], [1.939, 2.05, 22.933], [3.704, 8.821, 17.979], [7.188, 4.643, 21.84], [5.37, 6.271, 19.216], [1.94, 7.302, 22.938], [8.93, 6.053, 21.358], [7.192, 8.45, 23.365], [8.928, 0.802, 21.347], [0.19, 8.448, 23.361], [3.699, 10.042, 19.689], [0.19, 4.639, 21.835], [5.995, 3.726, 14.332], [1.669, 2.627, 18.531], [7.189, 10.129, 19.673], [5.443, 8.772, 21.549], [3.632, 4.932, 19.737], [1.939, 6.052, 21.355], [0.148, 4.911, 19.718], [0.048, 8.761, 17.575], [7.187, 3.198, 23.363], [7.189, 9.888, 21.83], [8.936, 3.526, 21.546], [8.842, 6.291, 19.176], [8.939, 8.772, 21.546], [0.189, 9.888, 21.832], [7.184, 0.756, 23.304], [8.867, 4.847, 17.687], [7.004, 7.98, 16.91], [7.033, 6.468, 15.756], [8.936, 2.052, 22.932], [5.438, 3.526, 21.549], [2.094, 0.854, 19.253], [5.441, 6.054, 21.356], [5.088, 7.463, 17.428], [9.22, 10.363, 17.368], [0.242, 3.902, 17.98], [10.221, 0.436, 14.435], [3.691, 0.753, 23.303], [1.941, 3.523, 21.544], [0.19, 3.196, 23.356], [8.824, 0.731, 19.209], [5.437, 0.803, 21.345], [3.69, 8.447, 23.36], [7.196, 4.862, 19.696], [1.94, 8.773, 21.546], [7.206, 2.104, 19.256], [5.441, 7.302, 22.943], [3.683, 7.443, 19.518], [3.64, 3.602, 18.204], [5.438, 2.048, 22.933], [5.709, 1.146, 14.705], [1.915, 5.105, 17.735], [0.182, 0.755, 23.303], [5.51, 0.896, 19.169], [0.241, 10.326, 19.564], [1.884, 6.436, 19.248], [0.255, 8.639, 15.579], [7.092, 7.334, 19.029], [9.5, 2.315, 18.142], [7.187, 6.006, 23.32], [8.939, 7.303, 22.942], [3.687, 3.195, 23.362], [3.69, 4.639, 21.837], [1.937, 0.8, 21.35], [3.847, 9.608, 15.027], [3.69, 6.005, 23.312], [1.93, 7.89, 17.703], [2.385, 10.514, 17.424], [5.299, 2.32, 17.599], [1.193, 2.476, 12.421], [8.977, 7.553, 17.406], [9.464, 1.58, 15.971], [8.958, 9.317, 14.138], [0.501, 3.171, 15.949], [1.709, 9.98, 14.561], [6.07, 5.727, 14.05], [8.506, 0.691, 10.753], [5.398, 4.78, 17.841], [4.123, 1.032, 16.102], [5.698, 9.587, 13.851], [7.572, 2.62, 16.132], [7.218, 9.243, 15.374], [5.228, 10.182, 17.561], [9.966, 5.968, 15.122], [6.963, 2.538, 8.989]]}, "run_times": ["melt and quench of 2 cells with the learned potential PET-MAD, 64 runs (162 atoms): 2,003 to 5,338 s each on 4 vCPUs (AMD EPYC, Intel Xeon).", "r²SCAN relaxation, 128 runs (162 atoms): 145 to 901 s each on 16 vCPUs (AMD EPYC, Intel Xeon).", "HSE06 single point, 4 runs (162 atoms): 586 to 920 s each on 16 vCPUs (AMD EPYC, Intel Xeon)."]}